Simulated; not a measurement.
{"fragment": "Ta(N(CH3)2)N", "formula": "TaC2H6N2", "face": "ε-TaN(10-11)", "about": "Part of a network of reactions for the thermal atomic layer deposition of TaN on itself. The slab was cut from the crystal at rev-vdW-DF2's lattice (a = 5.210, c = 2.913 Å), and is 9.2 Å thick, with its lowest 58% of atoms held and N outermost. In rev-vdW-DF2 it had the lowest surface energy of 12 endings with the film's own formula, of 4 low-index faces that aren't polar, each in its smallest cell. In rev-vdW-DF2's tests of this slab with Cl, CO and an adatom, a finer k-mesh than the energies' moved an energy of adsorption by up to 0.02 eV (0.7%), a wider cell (where the site was the same) by 0.006 eV (0.3%), and more held layers by 0.03 eV (1.1%), where the percentages are of those energies' mean size. Vibrations are taken on a rigid slab, so by the reduced mass the stretch of a bond to one of its N, other than H's, can be a quarter or more too low. The film is taken to be this form of the crystal, though it may grow in another, or be amorphous.", "method": "Plane-wave PAW DFT. rev-vdW-DF2 made the structures and vibrations, from starts that learned potentials proposed, and r²SCAN+rVV10, optB88-vdW and RPBE are single points on those structures. optB88-vdW is close kin to rev-vdW-DF2, so their agreement shows little, and RPBE has no dispersion, so it binds large fragments too weakly. A star marks what is adsorbed. Each fragment is alone in its cell on a clean face, where a film that grows is crowded and rough. Energies are electronic, with no zero-point energy unless they say so. The slab is Ta48N48, with its lowest 56 atoms held, in a cell of 1.12 nm² by 27.5 Å, with a dipole correction. Its k-mesh is 2×2 shifted for structures and 3×3 shifted for energies, which are extrapolated from a Gaussian smearing of 0.2 eV. Each energy had a search for lower electronic states. rev-vdW-DF2's also tested for a magnet, and the other methods have spin only where it found one. Free molecules and solids were relaxed in rev-vdW-DF2 too, in cells and meshes of their own, and each method has one cutoff for them and the slab. Atoms count as bonded within 1.22 times the sum of their covalent radii plus 0.1 Å, and hollows of different stacking aren't told apart. Wavenumbers are with the slab held still, so by the reduced mass the stretch of a bond to one of its atoms is too low, by up to about half where that atom is much the lighter.", "search": "The learned potential PET-MAD relaxed 112 starts, which were made by docking it at random sites. It then tried 96 changes to the lowest. Another learned potential relaxed 144 more starts. DFT relaxed 5 of the proposed structures.", "known_errors": ["Against 9 binding energies of H, O and small molecules on Ru, Rh and Ir, derived from measurements, the mean absolute error was 0.33 eV (29% of the mean size) in rev-vdW-DF2, 0.49 (43%) in r²SCAN+rVV10, 0.33 (29%) in optB88-vdW and 0.29 (25%) in RPBE. In rev-vdW-DF2, all of them were too strong. RPBE's error is mostly that of NH₃ and two alkanes, which it binds too weakly or not at all. In rev-vdW-DF2, 7 differences between them of over 0.2 eV (0.61 on average) were 25% off, and 100% had the right sign. So rev-vdW-DF2 missed our pass mark (0.2 eV and 25%, with differences under 50% off and 85% right in sign). Trends between faces are barely tested. No measured case had a halogen, a precursor or a large ligand, or was on Mo or a compound.", "In all 26 whole reactions that were checked against tabulated enthalpies (of metal halides, carbonyls and RuO₄), all four methods put the way from the gaseous precursor to the film too far uphill, by a mean 1.6 to 1.9 eV a molecule (47% to 57% of the mean size). Their spread doesn't show this error, and how it's shared among the steps is unknown.", "A random 75 early fragments were searched again, about three times as hard and from another seed. In rev-vdW-DF2 that found a state over 0.1 eV lower (3% of a mean formation energy) in 6 of them, by at most 0.8 eV. The larger ones among them had had about 50 to 65 starts on PET-MAD, where later ones have 112."], "formation_energy_eV": {"reaction": "Ta(solid) + 2 CH4(g) + 2 NH3(g) → Ta(N(CH3)2)N* + 4 H2(g)", "rev-vdW-DF2": -0.51, "r²SCAN+rVV10": -0.39, "optB88-vdW": -0.76, "RPBE": 0.76, "range": "1.52 eV, 251% of their mean size (0.37 eV without RPBE)", "signs": "differ, but only by RPBE's"}, "in_rev-vdW-DF2": {"bonded": "Ta to 2 N and 4 Ta; N to 2 Ta", "bonds_to_the_slab_Å": {"Ta1–N(s)": [2.0, 2.07], "Ta1–Ta(s)": [2.86, 3.0, 3.03, 3.5], "N11–Ta(s)": [2.1, 2.34]}, "own_bonds_Å": {"Ta1–N6": 2.0, "C2–N6": 1.46, "N6–C7": 1.46, "Ta1–N11": 1.89}, "bader_charge_e": 0.2, "bader_charges_e": {"Ta1": 2.1, "C2": 0.33, "N6": -1.18, "C7": 0.33, "N11": -1.41}, "work_function_eV": {"clean": 4.28, "with_it": 3.66}, "d_band_centre_of_the_bonded_atoms_when_clean_eV": 0.95, "largest_move_of_a_slab_atom_Å": 0.18, "wavenumbers_cm-1": "41 61 77 105 149 161 207 212 235 270 296 312 493 536 700 944 1040 1062 1116 1133 1242 1387 1411 1421 1430 1437 1457 2881 2889 2931 2937 2959 3006", "poses_and_their_eV_above_it_on_the_structures_mesh": [["Ta to 2 N and 4 Ta; N to 2 Ta", 0.0], ["Ta to 2 N and 4 Ta; N to 1 Ta; N to 2 Ta", 0.18], ["Ta to 2 N and 4 Ta; N to 2 Ta", 0.25]], "structure_Å": "Ta1 0.00 0.00 1.05; C2 -1.34 1.85 3.09; H3 -2.19 1.54 2.46; H4 -1.24 2.95 3.01; H5 -1.58 1.59 4.14; N6 -0.11 1.19 2.65; C7 1.03 1.54 3.49; H8 1.21 2.63 3.47; H9 1.94 1.03 3.14; H10 0.85 1.25 4.54; N11 1.53 -1.09 0.83; Ta(s) -1.65 0.29 -1.27; Ta(s) 0.42 -2.39 -0.77; Ta(s) 0.31 2.91 -0.87; N(s) 0.42 0.88 -0.78; Ta(s) 2.58 0.16 -0.48; N(s) -1.21 -1.32 0.16"}, "run_times": ["a search for a fragment's poses with the learned potential PET-MAD (107 atoms): 629 s on 16 vCPUs (AMD EPYC).", "relaxations with a learned potential, and not DFT (107 atoms): 41 s on one shared H100.", "rev-vdW-DF2 relaxation of a slab, 6 runs (96 to 107 atoms): 72 to 1,850 s each on 16 vCPUs (AMD EPYC, Intel Xeon).", "rev-vdW-DF2 single point on a slab, with a search for lower electronic states, 3 runs (96 to 107 atoms): 88 to 1,400 s each on 16 vCPUs (AMD EPYC, Intel Xeon).", "r²SCAN+rVV10 single point on a slab, with a search for lower electronic states, 2 runs (96 to 107 atoms): 280 to 283 s each on 16 vCPUs (AMD EPYC).", "optB88-vdW single point on a slab, with a search for lower electronic states, 2 runs (96 to 107 atoms): 127 to 229 s each on 16 vCPUs (Intel Xeon).", "RPBE single point on a slab, with a search for lower electronic states, 2 runs (96 to 107 atoms): 103 to 191 s each on 16 vCPUs (Intel Xeon).", "rev-vdW-DF2 force constants of an adsorbate by finite differences in the DFT code, 2 runs (107 atoms): 963 to 1,114 s each on 16 vCPUs (AMD EPYC)."]}